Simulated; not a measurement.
{"material": "amorphous SiO₂/largely crystalline HfO₂ with an oxide layer of 75% Sr and 25% Ti", "family": "dipole layers between amorphous silica and largely crystalline hafnia", "design": {"dopant": "Ti", "codopant": "Sr", "share": 75}, "added_cations_1e14_per_cm2": {"Sr": 5.44, "Ti": 1.81}, "method": "Learned potentials made this structure. NEP89 quenched the two films, and PET-MAD relaxed them, and then, with every mass set to 25 u, melted the middle of the stack at 5000 K, held it at 3200 K for 4.5 ps, cooled it to 1400 K in 9 ps and then to 100 K, and relaxed it. r²SCAN at 500 eV (PAW, Γ point, dipole correction) then relaxed it for up to 12 steps, towards 0.12 eV/Å. Atoms tagged 0 stayed where the potentials put them, and those tagged 2 moved as one body. The undoped stacks' and crystalline oxides' values were calculated beforehand in the DFT code, with the same PAW files. A threshold shift is the vacuum step of a blank, which is the same stack with a layer of HfO₂, less this stack's.", "check_against_measurements": "This method missed its check: for six elements, differences between mean shifts were 0.32 V off, where 0.25 was allowed and predicting no change gives 0.44. That supports a large change's direction, and not its size. The other quantities are unchecked. Measured with Sr alone, in other stacks: the most negative of five caps of unknown dose (Kirsch et al., Applied Physics Letters, 2008), whose shifts were 0.25 to 0.6 V in size (Sivasubramani et al., VLSI Symposium 2007). Measured with Ti alone, in other stacks: about +0.25 V for 1 nm of its oxide (Maeng et al., Applied Physics Letters 96, 082905, 2010).", "limits": "There is no silicon channel, gate metal or fixed charge, and the layer was put at the interface by hand. The potentials have no explicit long-range electrostatics. PET-MAD's energies favour large dipoles more than r²SCAN's do, so it probably exaggerates differences between layers. The slab's free faces can set its gap. The melt's height is fixed by an assumed volume for each oxide, which the added thickness mostly repeats.", "note": "This is one small glass. Its step scatters from glass to glass by 0.6 to 1.2 V, depending on the layer, so only the mean of many is a prediction. A state's shares are as the DFT code divides it among the atoms, and another division would give other shares.", "zero_of_the_shifts": "The blank only adds HfO₂ to HfO₂, which should shift nothing, yet its vacuum step lies 0.26 ± 0.05 V from that of the stack with no layer, for an unknown cause. So the zero of these shifts is unsure by about that much, and those from the blank were mostly more negative than the measured ones.", "threshold_shift_of_all_cells_V": {"mean": -0.927, "standard_error": 0.08, "cells": 128, "mean_from_the_stack_with_no_layer": -0.662}, "r2SCAN": {"vacuum_step_hafnia_less_silica_eV": 0.473, "slab_gap_eV": 3.329, "highest_filled_state_shares": {"Si": 0.0, "O": 0.95, "Hf": 0.05, "Ti": 0.0, "Sr": 0.0}, "lowest_empty_state_shares": {"Si": 0.02, "O": 0.28, "Hf": 0.05, "Ti": 0.61, "Sr": 0.04}, "threshold_shift_V": -1.981, "largest_force_left_eV_per_angstrom": 0.086, "dopants": {"Sr": {"effective_coordination_number": 5.25, "oxygen_bond_angstrom": 2.529, "share_of_its_oxygens_on_Si": 0.46, "share_of_its_oxygens_on_Hf": 0.58}, "Ti": {"effective_coordination_number": 3.98, "oxygen_bond_angstrom": 1.832, "share_of_its_oxygens_on_Si": 0.22, "share_of_its_oxygens_on_Hf": 0.67}}, "Si_O_Si_bridges": 43, "oxygens_on_one_Si": 10, "O_O_bonds": 0}, "structure_from_the_learned_potentials": {"cell_angstrom": [10.5, 10.5, 29.0], "elements": "Si O O O O O O Si O Si O O Si O Si Si O O O O O O O Si O Si Si Si O Si O O Si O Si O O O Si Si O O O O O O Si Si O O O O O O Si Si O O O O O Si Si O O O O Si O Si O Si O Hf Hf O Hf Hf Hf O O Hf Hf O O Hf Hf O Hf O O O O O O O Hf O Hf Hf O O O Hf O O O O O O Hf O O Hf O O O Hf O O O Hf O O O Hf O Hf O O O O O O O Hf Hf O Hf Hf O O O O O O Ti O O Sr O Sr O Ti O O Sr O O Sr Sr Sr", "tags": "000101010101000101100110101010011100000101101001111000110010110010111110122221212221221211212122211112212211221111111222222112211121212112212111111111111111111111", "positions_angstrom": [[4.192, 7.309, 6.267], [10.113, 2.678, 6.943], [5.676, 0.878, 5.145], [4.133, 5.89, 12.412], [7.445, 2.252, 6.651], [2.688, 5.122, 10.36], [2.158, 2.069, 6.422], [5.348, 6.479, 13.405], [2.629, 6.923, 6.04], [9.575, 2.916, 14.542], [1.363, 6.406, 8.368], [4.698, 3.535, 11.191], [7.486, 5.762, 8.602], [6.693, 7.176, 8.488], [5.198, 10.013, 5.964], [8.057, 0.4, 9.683], [8.448, 8.192, 6.401], [7.729, 5.543, 10.196], [8.517, 7.936, 11.295], [10.499, 6.681, 6.0], [5.989, 3.708, 5.277], [6.579, 9.659, 12.09], [1.544, 7.544, 10.704], [3.377, 1.341, 7.217], [9.006, 9.46, 13.426], [1.363, 6.176, 6.74], [9.038, 10.432, 14.766], [5.959, 2.256, 6.027], [4.766, 7.77, 14.163], [1.162, 3.162, 7.103], [6.44, 9.789, 6.985], [8.849, 5.639, 12.596], [1.412, 6.071, 10.059], [8.818, 0.0, 11.055], [8.837, 1.728, 7.248], [5.156, 6.067, 5.908], [8.263, 9.516, 8.804], [6.666, 4.734, 7.647], [5.213, 7.354, 9.105], [10.386, 5.057, 12.55], [4.788, 8.552, 5.361], [3.983, 2.183, 13.332], [4.996, 5.978, 9.92], [4.737, 2.256, 7.127], [4.426, 0.619, 11.307], [1.644, 3.34, 8.659], [6.424, 5.077, 6.053], [5.57, 10.08, 10.848], [6.474, 0.525, 9.872], [2.436, 2.3, 11.05], [10.14, 3.524, 13.125], [8.926, 6.031, 7.918], [8.643, 1.626, 8.855], [3.774, 10.405, 6.633], [3.883, 2.141, 11.752], [7.921, 6.421, 11.57], [4.245, 7.67, 7.865], [7.83, 5.786, 5.553], [5.115, 8.684, 10.109], [1.404, 4.589, 6.417], [0.885, 5.813, 13.534], [8.186, 9.355, 12.054], [8.938, 6.659, 6.408], [8.978, 0.225, 6.636], [8.82, 1.472, 14.187], [2.813, 1.052, 8.715], [0.247, 5.247, 10.912], [1.759, 1.948, 9.613], [0.528, 0.989, 9.774], [4.152, 5.066, 10.98], [6.532, 6.72, 12.33], [8.029, 9.513, 7.193], [6.267, 3.317, 18.656], [9.513, 1.499, 23.428], [4.265, 9.332, 22.327], [0.766, 7.893, 23.852], [6.014, 1.497, 23.429], [0.22, 1.598, 17.471], [9.513, 6.748, 23.427], [4.665, 10.429, 15.858], [2.515, 8.216, 22.035], [7.763, 9.335, 22.33], [2.514, 6.745, 23.424], [6.002, 0.336, 18.781], [0.76, 5.453, 23.794], [0.764, 4.082, 22.326], [9.71, 5.042, 19.687], [7.759, 5.455, 23.801], [2.35, 0.066, 19.534], [0.694, 1.316, 19.609], [7.765, 2.647, 23.854], [4.57, 6.941, 19.693], [6.014, 2.968, 22.039], [2.704, 8.365, 17.83], [7.765, 7.896, 23.855], [4.263, 7.894, 23.853], [7.762, 4.085, 22.328], [4.438, 4.027, 20.247], [6.367, 0.178, 16.809], [5.898, 8.68, 19.483], [7.833, 9.535, 20.202], [2.514, 2.965, 22.034], [4.262, 2.644, 23.853], [4.122, 8.392, 16.162], [7.759, 0.206, 23.803], [9.502, 0.246, 21.843], [3.605, 1.708, 19.55], [9.22, 5.206, 17.768], [0.766, 2.644, 23.852], [2.509, 0.241, 21.842], [2.468, 7.224, 19.555], [9.426, 0.039, 18.059], [7.133, 7.088, 19.432], [5.714, 1.991, 19.948], [1.759, 3.006, 17.644], [2.59, 5.42, 18.663], [6.891, 2.036, 16.418], [0.764, 9.332, 22.326], [9.512, 8.22, 22.039], [6.009, 0.245, 21.843], [0.76, 0.203, 23.796], [4.264, 4.083, 22.326], [2.51, 5.491, 21.841], [7.798, 4.601, 20.243], [5.715, 8.611, 17.45], [6.014, 6.745, 23.428], [6.008, 5.494, 21.841], [6.013, 5.41, 19.55], [0.752, 3.934, 20.248], [1.109, 9.102, 20.146], [4.264, 0.202, 23.798], [7.627, 1.882, 20.478], [6.015, 8.218, 22.039], [4.046, 9.397, 20.192], [9.501, 5.495, 21.842], [7.799, 3.715, 17.306], [9.084, 0.821, 19.882], [9.513, 2.969, 22.039], [2.514, 1.496, 23.426], [2.53, 3.537, 19.39], [4.263, 5.452, 23.797], [7.818, 9.922, 15.661], [9.192, 2.65, 18.36], [0.432, 6.614, 19.58], [0.277, 2.653, 15.602], [2.379, 8.934, 15.162], [1.17, 9.162, 16.486], [3.6, 6.374, 16.131], [4.384, 3.513, 15.979], [0.386, 9.24, 9.498], [6.282, 5.346, 17.37], [2.308, 7.591, 13.083], [0.213, 7.75, 16.697], [4.916, 5.144, 16.142], [1.813, 0.248, 17.481], [10.476, 10.416, 15.536], [6.228, 2.827, 14.218], [5.767, 5.304, 14.434], [8.444, 3.831, 15.268], [1.071, 5.381, 16.537], [9.245, 8.118, 18.648], [2.916, 1.692, 15.493]]}, "structure_after_r2SCAN": {"cell_angstrom": [10.5, 10.5, 29.0], "elements": "Si O O O O O O Si O Si O O Si O Si Si O O O O O O O Si O Si Si Si O Si O O Si O Si O O O Si Si O O O O O O Si Si O O O O O O Si Si O O O O O Si Si O O O O Si O Si O Si O Hf Hf O Hf Hf Hf O O Hf Hf O O Hf Hf O Hf O O O O O O O Hf O Hf Hf O O O Hf O O O O O O Hf O O Hf O O O Hf O O O Hf O O O Hf O Hf O O O O O O O Hf Hf O Hf Hf O O O O O O Ti O O Sr O Sr O Ti O O Sr O O Sr Sr Sr", "tags": "000101010101000101100110101010011100000101101001111000110010110010111110122221212221221211212122211112212211221111111222222112211121212112212111111111111111111111", "positions_angstrom": [[4.192, 7.309, 6.267], [10.113, 2.678, 6.943], [5.676, 0.878, 5.145], [4.149, 5.809, 12.291], [7.445, 2.252, 6.651], [2.668, 5.073, 10.287], [2.158, 2.069, 6.422], [5.352, 6.441, 13.264], [2.629, 6.923, 6.04], [9.385, 2.742, 14.261], [1.363, 6.406, 8.368], [4.645, 3.454, 11.04], [7.486, 5.762, 8.602], [6.693, 7.176, 8.488], [5.198, 10.013, 5.964], [8.048, 0.404, 9.672], [8.448, 8.192, 6.401], [7.738, 5.47, 10.167], [8.486, 7.923, 11.121], [10.499, 6.681, 6.0], [5.989, 3.708, 5.277], [6.551, 9.642, 12.037], [1.438, 7.398, 10.776], [3.377, 1.341, 7.217], [8.996, 9.256, 13.31], [1.363, 6.176, 6.74], [8.939, 10.278, 14.611], [5.959, 2.256, 6.027], [4.774, 7.763, 13.95], [1.162, 3.162, 7.103], [6.44, 9.789, 6.985], [8.924, 5.702, 12.521], [1.362, 5.976, 10.028], [8.798, -0.009, 11.042], [8.837, 1.728, 7.248], [5.156, 6.067, 5.908], [8.263, 9.516, 8.804], [6.666, 4.734, 7.647], [5.213, 7.354, 9.105], [10.312, 4.832, 12.384], [4.788, 8.552, 5.361], [3.902, 2.137, 13.205], [4.987, 5.934, 9.835], [4.737, 2.256, 7.127], [4.365, 0.584, 11.2], [1.644, 3.34, 8.659], [6.424, 5.077, 6.053], [5.543, 10.071, 10.803], [6.462, 0.525, 9.844], [2.328, 2.251, 11.022], [9.838, 3.309, 12.78], [8.926, 6.031, 7.918], [8.643, 1.626, 8.855], [3.774, 10.405, 6.633], [3.809, 2.096, 11.641], [7.948, 6.405, 11.498], [4.245, 7.67, 7.865], [7.83, 5.786, 5.553], [5.092, 8.67, 10.086], [1.404, 4.589, 6.417], [0.886, 5.35, 13.436], [8.142, 9.295, 11.968], [8.938, 6.659, 6.408], [8.978, 0.225, 6.636], [8.65, 1.275, 13.96], [2.813, 1.052, 8.715], [0.195, 5.066, 10.761], [1.706, 1.916, 9.566], [0.477, 0.949, 9.637], [4.139, 5.002, 10.869], [6.549, 6.706, 12.216], [8.029, 9.513, 7.193], [6.038, 3.18, 18.302], [9.286, 1.404, 23.072], [4.038, 9.237, 21.971], [0.54, 7.798, 23.495], [5.787, 1.402, 23.072], [0.043, 1.451, 17.155], [9.286, 6.653, 23.071], [4.548, 10.343, 15.575], [2.288, 8.121, 21.678], [7.536, 9.24, 21.974], [2.288, 6.65, 23.068], [5.786, 0.225, 18.471], [0.534, 5.358, 23.437], [0.537, 3.987, 21.969], [9.49, 5.02, 19.355], [7.532, 5.36, 23.444], [2.152, 0.004, 19.256], [0.465, 1.216, 19.283], [7.538, 2.552, 23.498], [4.349, 6.852, 19.367], [5.788, 2.873, 21.683], [2.551, 8.23, 17.459], [7.538, 7.801, 23.498], [4.037, 7.798, 23.497], [7.536, 3.99, 21.972], [4.216, 3.949, 19.896], [6.238, 0.066, 16.536], [5.704, 8.579, 19.2], [7.623, 9.42, 19.84], [2.287, 2.87, 21.677], [4.035, 2.549, 23.496], [4.016, 8.333, 15.877], [7.532, 0.111, 23.447], [9.275, 0.151, 21.487], [3.392, 1.639, 19.217], [9.0, 5.109, 17.421], [0.54, 2.549, 23.496], [2.283, 0.146, 21.486], [2.246, 7.144, 19.223], [9.223, -0.092, 17.726], [6.924, 6.983, 19.119], [5.498, 1.885, 19.623], [1.583, 2.886, 17.317], [2.382, 5.338, 18.295], [6.735, 1.903, 16.108], [0.538, 9.237, 21.97], [9.286, 8.125, 21.683], [5.782, 0.15, 21.486], [0.534, 0.108, 23.439], [4.037, 3.988, 21.97], [2.284, 5.396, 21.485], [7.575, 4.488, 19.863], [5.594, 8.487, 17.142], [5.788, 6.65, 23.071], [5.781, 5.399, 21.485], [5.786, 5.316, 19.23], [0.518, 3.887, 19.878], [0.942, 8.985, 19.784], [4.038, 0.107, 23.442], [7.414, 1.78, 20.14], [5.788, 8.123, 21.683], [3.828, 9.306, 19.841], [9.275, 5.4, 21.486], [7.598, 3.598, 17.032], [8.859, 0.702, 19.538], [9.287, 2.874, 21.683], [2.287, 1.401, 23.069], [2.314, 3.468, 19.059], [4.037, 5.356, 23.441], [7.726, 9.717, 15.478], [8.983, 2.5, 17.985], [0.189, 6.579, 19.156], [0.122, 2.537, 15.275], [2.292, 8.942, 14.858], [1.102, 9.021, 16.214], [3.374, 6.321, 15.635], [4.236, 3.444, 15.702], [0.275, 9.169, 9.732], [6.059, 5.283, 17.096], [2.222, 7.237, 13.151], [0.096, 7.615, 16.223], [4.699, 5.087, 15.88], [1.67, 0.14, 17.21], [10.378, 10.358, 15.348], [6.101, 2.773, 13.991], [5.735, 5.25, 14.274], [8.277, 3.686, 14.972], [0.838, 5.178, 16.197], [8.911, 7.975, 18.036], [2.778, 1.596, 15.294]]}, "run_times": ["melt and quench of 2 cells with the learned potential PET-MAD, 64 runs (162 atoms): 2,042 to 5,028 s each on 4 vCPUs (AMD EPYC, Intel Xeon).", "r²SCAN relaxation, 128 runs (162 atoms): 118 to 1,230 s each on 16 vCPUs (AMD EPYC, Intel Xeon).", "HSE06 single point, 4 runs (162 atoms): 370 to 527 s each on 16 vCPUs (AMD EPYC)."]}